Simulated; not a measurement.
{"formula": "AgScSe2", "space_group": "R3m", "property": "Bader charges", "method": {"name": "r²SCAN, with Bader's analysis of the density", "program": "our DFT code", "known_error": "In our tests on over 100 crystals, our DFT code's and VASP's mean charges of an element differed by 0.01 e in the median, and by about 0.3 e at most, in perchlorates, where our DFT code's match a calculation with all the electrons."}, "notes": ["A Bader charge is not an oxidation state: in a salt it's usually smaller, and in an alloy it also counts how the atoms share the space.", "Our own script averages the atoms' charges, and gives any maximum of the density on a bond between two like atoms of a non-metal or metalloid to those atoms.", "The remaining notes are on the crystal's structure and ground state.", "r²SCAN puts Cu's and Ag's filled d levels too high, so such a compound's gap is typically 0.6 to 1.1 eV too narrow, and can close."], "caution": "The crystal's structure or ground state is in some doubt; see the notes after the results.", "structure": {"cell": {"a": 3.925, "c": 21.397}, "sites": [["Ag", "3a", 0, 0, 0], ["Sc", "3a", 0, 0, 0.1481], ["Se", "3a", 0, 0, 0.407], ["Se", "3a", 0, 0, 0.8811]], "relaxed_in": "r²SCAN", "starting_structure": "a guess, made by putting other elements into another crystal's structure, and relaxing or resizing it with learned potentials"}, "values": {"mean_charges_e": {"Ag": 0.36, "Sc": 1.8, "Se": -1.08}, "mean_basin_volumes_Å3": {"Ag": 23.4, "Sc": 10.8, "Se": 30.5}}, "ground_state": {"method": "r²SCAN", "program": "our DFT code", "energy_above_hull_meV_per_atom": 8, "magnetic_order": "none"}, "notes_on_the_results": {"notes": ["The remaining notes are on the crystal's structure and ground state.", "Another structure of this formula, one from the Materials Project in space group P-3m1, lies 8 meV per atom below the crystal."]}, "run_times": {"this_property": ["Our DFT code, r²SCAN single point with Bader charges (4 atoms, 400 k-points): 8 s on 4 vCPUs (AMD EPYC)."]}}